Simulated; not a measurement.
{"formula": "Cs2CuMnBr6", "space_group": "P4/nmm", "property": "orbital make-up of the electronic states", "method": {"name": "r²SCAN+U+rVV10 (U = 1.7 eV on Mn), with Löwdin's projections of the states", "program": "our DFT code", "known_error": "In our tests on eleven compounds of Cr to Ni, VASP's U, which acts on other orbitals than our DFT code's, gave the d states 1 to 9 points more of the valence edge, in one made the lowest empty state another band's, and moved the d states' centre up by up to 0.4 eV and the anion's p down by up to 0.6 in the five where those were compared, while another choice of orbitals often changes a share by 10 to 60% of itself."}, "notes": ["Our DFT code projects the states on free atoms' orbitals, made orthogonal by Löwdin's method, and our own script averages over energy, so counts and shares are approximate.", "A shell's centre is the mean energy of the middle 80% of its filled states, over all its element's atoms, and its marks are the means around their 10% and 90% points. Its count includes its share of the bonds, so a formally empty shell has one too.", "Energies are from the valence-band top, and states are counted down to −12 eV, or −17 for Cs 5p and Br 4p. A shell may have gaps between its marks, so its centre is a mean and needn't be a level. Weight in a distant band can pull a mark far out, and the centre too.", "The U lowers the filled states of the shell that it acts on and raises the empty ones, so these figures depend on its size.", "The shares of the highest filled and the lowest empty state are means over any states that are degenerate with them. Those within 0.3 eV can differ, since a flatter band nearby can outweigh that state.", "The rest of the states lies in shells that aren't named, such as most elements' outer s, or in no orbital, as between the atoms. Most metals' empty p shells aren't projected on, so their neighbours' counts and shares take in part of that weight.", "The empty d shell of Cs isn't projected on, so the other atoms' shares take in part of that weight.", "These states are calculated without spin–orbit coupling, which would split Br 4p and Cs 5p.", "The remaining notes are on the crystal's structure and ground state.", "r²SCAN binds monovalent Cu in halides too weakly against divalent Cu and the metal, by 0.3 to 0.5 eV for each Cu atom in our tests against measurement. So it makes the real CuCl, CuBr and CuI unstable, and halides with less Cu too stable.", "r²SCAN+U+rVV10 can choose the wrong magnetic order, or give one to a crystal that really has none."], "caution": "The crystal's structure or ground state is in some doubt; see the notes after the results.", "structure": {"origin_choice": 2, "cell": {"a": 7.369, "c": 11.035}, "sites": [["Cs", "2a", 0.75, 0.25, 0], ["Cs", "2b", 0.75, 0.25, 0.5], ["Cu", "2c", 0.25, 0.25, 0.2487], ["Mn", "2c", 0.25, 0.25, 0.7503], ["Br", "2c", 0.25, 0.25, 0.5213], ["Br", "2c", 0.25, 0.25, 0.9793], ["Br", "8j", 0.013, 0.013, 0.2499]], "relaxed_in": "r²SCAN+U+rVV10 (U = 1.7 eV on Mn)", "starting_structure": "a calculated one from the Alexandria database"}, "values": {"filled_shells": {"Cs 5p": {"electrons_per_atom": 6.0, "centre_eV": -7.09, "lower_mark_eV": -7.2, "upper_mark_eV": -6.8}, "Cu 3d": {"electrons_per_atom": 9.5, "centre_eV": -2.21, "lower_mark_eV": -3.7, "upper_mark_eV": -1.1}, "Mn 3d": {"electrons_per_atom": 5.2, "centre_eV": -3.89, "lower_mark_eV": -4.6, "upper_mark_eV": -1.8}, "Br 4p": {"electrons_per_atom": 5.6, "centre_eV": -2.11, "lower_mark_eV": -4.2, "upper_mark_eV": -0.9}}, "shares_within_0.3_eV_of_the_valence_band_top_percent": {"Br 4p": 57, "Cu 3d": 23, "Mn 3d": 13, "the rest": 7}, "shares_within_0.3_eV_of_the_conduction_band_bottom_percent": {"Br 4p": 53, "Cu 3d": 38, "Mn 3d": 5, "the rest": 4}, "shares_of_the_highest_filled_state_percent": {"Br 4p": 56, "Cu 3d": 20, "Mn 3d": 14, "the rest": 10}, "shares_of_the_lowest_empty_state_percent": {"Br 4p": 50, "Cu 3d": 47, "the rest": 3}, "other_spins_edge_below_the_valence_band_top_eV": 0.47, "other_spins_edge_above_the_conduction_band_bottom_eV": 2.58, "top_and_bottom_have_opposite_spins": false}, "ground_state": {"method": "r²SCAN+U+rVV10", "program": "our DFT code", "energy_above_hull_meV_per_atom": 21, "magnetic_order": "ferrimagnetic"}, "notes_on_the_results": {"notes": ["The highest energy at which Cs 5p holds most of the states is −6.98 eV, and the next band begins 1.30 eV above that.", "The remaining notes are on the crystal's structure and ground state.", "The crystal's structure is within 0.1 Å of space group I4/mmm.", "The crystal's relaxation began in space group I4/mmm with 10 atoms in the primitive cell, and didn't keep that symmetry.", "The gap depends on the magnetic order: on the k-points of the final runs in r²SCAN+U+rVV10, an order with opposed spins at +9.1 meV per Mn has a gap about 0.5 eV wider than the given order's.", "The electrons with a U may settle in several states, and this is the lowest that a search found in this cell.", "The crystal has moments on Cu, which has no U, and in our tests on such compounds so narrow a gap in r²SCAN+U+rVV10 was typically a seventh of HSE06's."]}, "run_times": {"this_property": ["Our DFT code, r²SCAN+U+rVV10 single point with density of states (40 atoms, 48 k-points, 192-point k-mesh for the density of states, spin-polarised): 12 min on 16 vCPUs (Intel Xeon)."]}}